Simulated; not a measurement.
{"formula": "La2Au3Al4Sn", "space_group": "P-4m2", "property": "plasma frequency and Fermi velocity", "method": {"name": "r²SCAN", "program": "The DFT code and BoltzTraP2 26.3.1", "known_error": "In our tests on 28 metals, its plasma frequencies missed the measured ones by 13% in the median and were mostly too high, most of all in the magnets Fe and FeSn, at 1.7 and 2.6 times the measured."}, "notes": ["BoltzTraP2 interpolated the bands from 637 irreducible k-points. The sums over the Fermi surface are at 300 K, without spin–orbit coupling. The plasma frequency is Drude's, unscreened. All electrons are taken to have one mean free path λ, which isn't calculated. Correlations that make electrons heavier are left out."], "structure": {"cell": {"a": 4.469, "c": 10.702}, "sites": [["La", "2g", 0, 0.5, 0.2563], ["Au", "1a", 0, 0, 0], ["Au", "2g", 0, 0.5, 0.6229], ["Al", "1c", 0.5, 0.5, 0.5], ["Al", "1d", 0, 0, 0.5], ["Al", "2g", 0, 0.5, 0.8543], ["Sn", "1b", 0.5, 0.5, 0]], "relaxed_in": "r²SCAN", "starting_structure": "a calculated one from the Alexandria database"}, "values": {"plasma_frequency_eV": 4.31, "rms_fermi_velocity_1e5_m_per_s": 6.8, "resistivity_times_mean_free_path_1e-16_ohm_m2": 18.7, "lowest_plasma_frequency_eV": 2.7, "highest_plasma_frequency_eV": 4.93, "resistivity_times_mean_free_path_along_best_axis_1e-16_ohm_m2": 14.7, "resistivity_times_mean_free_path_along_worst_axis_1e-16_ohm_m2": 42.1}, "ground_state": {"method": "r²SCAN", "program": "dft", "energy_above_hull_meV_per_atom": 11, "magnetic_order": "none"}, "notes_on_the_results": {"notes": ["The plasma frequency is 4.93 eV in the ab plane and 2.70 along c, with a root mean square of 4.31. On their own k-mesh, these sums have 0.33 states per eV and atom at the Fermi level.", "The resistivity times λ is 14.7 × 10⁻¹⁶ Ω m² in the ab plane and 42.1 along c, with a harmonic mean of 18.7."]}, "run_times": {"this_property": ["r²SCAN single point with band energies (10 atoms, 200 k-points, bands at 50 k-points): 28 s on 4 vCPUs (AMD EPYC).", "r²SCAN single point with band energies, 6 runs (10 atoms, 200 k-points): from 13 s (bands at 105 k-points) to 31 s (bands at 320 k-points) on 16 vCPUs (AMD EPYC), summing to 2.5 min.", "BoltzTraP2, band interpolation and Boltzmann transport, 4 runs (10 atoms, 5 bands): from 4 s (252 irreducible k-points) to 6 s (637 irreducible k-points) on 4 vCPUs (AMD EPYC), summing to 22 s.", "Together these used 43 vCPU-minutes."]}}